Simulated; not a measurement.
{"formula": "C18H34N4O6", "space_group": "P-1", "property": "effective masses", "method": {"name": "r²SCAN+rVV10 without spin–orbit coupling or phonons, as the bare bands' conductivity masses, averaged over each edge's carriers at 300 K", "program": "The DFT code and BoltzTraP2 26.3.1"}, "notes": ["A carrier's mass is the harmonic mean over directions.", "The distance to the next band is the least at one k-point, among the states within 0.1 eV of the edge.", "A density-of-states mass gives the effective density of states at 300 K, and can lie under the conductivity mass where a band isn't parabolic.", "Values are capped at 50 mₑ. A heavier mass is only rough, and the interpolation's noise can make it far too light.", "Coordinates of k are in the reciprocal axes of the conventional cell.", "The remaining notes are on the crystal's structure and ground state.", "In a crystal of molecules, the gap in r²SCAN+rVV10 was typically 35 to 45% narrower than by G₀W₀ in our tests."], "caution": "Some of these results are doubtful; see the notes after them.", "values": {"electron_mass_mₑ": 5.8, "electron_masses_by_direction_mₑ": {"along a": 1.9, "at 8° from b": "over 50", "at 7° from the normal to the ab plane": "over 50"}, "electron_density_of_states_mass_mₑ": 7.0, "effective_density_of_conduction_states_at_300_K_per_cm3": 4.6e+20, "conduction_bottom_at": "zone-boundary point k = (0, 0.5, 0)", "distance_to_the_next_conduction_band_eV": 2.04, "hole_mass_mₑ": 31, "hole_masses_by_direction_mₑ": {"at 30° from the normal to the bc plane": 15, "at 19° from b": 49, "at 14° from [1−11]": "over 50"}, "hole_density_of_states_mass_mₑ": 15, "effective_density_of_valence_states_at_300_K_per_cm3": 1.5e+21, "valence_top_at": "zone-boundary point k = (0.5, 0, 0)", "distance_to_the_next_valence_band_eV": 0.0}, "structure": {"cell": {"a": 4.982, "b": 9.456, "c": 10.644, "alpha": 80.73, "beta": 84.76, "gamma": 85.54}, "sites": [["C", "2i", 0.0097, 0.2745, 0.1496], ["C", "2i", 0.0931, 0.7539, 0.7104], ["C", "2i", 0.0922, 0.4762, 0.3236], ["C", "2i", 0.1543, 0.613, 0.6578], ["C", "2i", 0.1974, 0.5023, 0.1829], ["C", "2i", 0.2585, 0.3615, 0.1298], ["C", "2i", 0.392, 0.1305, 0.8038], ["C", "2i", 0.4539, 0.0534, 0.5454], ["C", "2i", 0.4103, 0.8061, 0.3063], ["H", "2i", 0.0615, 0.1804, 0.3437], ["H", "2i", 0.0961, 0.9251, 0.8823], ["H", "2i", 0.0388, 0.5786, 0.3575], ["H", "2i", 0.0428, 0.5685, 0.1295], ["H", "2i", 0.1223, 0.1579, -0.0005], ["H", "2i", 0.1494, 0.6672, 0.9065], ["H", "2i", 0.2252, 0.6352, 0.5567], ["H", "2i", 0.1511, 0.9314, 0.4243], ["H", "2i", 0.2406, 0.0808, 0.1385], ["H", "2i", 0.2717, 0.8164, 0.6995], ["H", "2i", 0.2503, 0.4197, 0.3817], ["H", "2i", 0.3181, 0.5504, 0.7075], ["H", "2i", 0.2221, 0.7882, 0.2675], ["H", "2i", 0.3274, 0.3811, 0.0282], ["H", "2i", 0.3779, 0.5639, 0.1691], ["H", "2i", 0.42, 0.2968, 0.1798], ["H", "2i", 0.4997, 0.2973, 0.6502], ["O", "2i", 0.2135, 0.0927, 0.5652], ["O", "2i", 0.2226, 0.2171, 0.8497], ["O", "2i", 0.4171, 0.9969, 0.842], ["N", "2i", 0.0721, 0.1362, 0.0992], ["N", "2i", 0.3471, 0.9012, 0.3996]], "relaxed_in": "r²SCAN+rVV10", "starting_structure": "a measured one from the Crystallography Open Database"}, "ground_state": {"method": "r²SCAN+rVV10", "program": "dft", "energy_above_hull_meV_per_atom": 85, "magnetic_order": "none"}, "notes_on_the_results": {"notes": ["Electrons, whose edge lies at the zone-boundary point k = (0, 0.5, 0): 1.95 mₑ along a, 180 at 8° from b and 320 at 7° from the normal to the ab plane, with a harmonic mean of 5.75. Their density-of-states mass, with all bands and valleys, is 6.96 mₑ. At the edge's own wavevector, the next band lies 2.29 eV higher. Among the states within 0.1 eV of the edge, that vertical distance falls to about 2.04 eV.", "Holes, whose edge lies at the zone-boundary point k = (0.5, 0, 0): 14.6 mₑ at 30° from the normal to the bc plane, 48.8 at 19° from b and 120 at 14° from [1−11], with a harmonic mean of 30.7. Their density-of-states mass, with all bands and valleys, is 15.3 mₑ. At the edge's own wavevector, the next band lies 0.06 eV lower. Among the states within 0.1 eV of the edge, that vertical distance falls to zero.", "HSE06 puts the valence top at zone-boundary point k = (0, 0.5, 0), so the holes' masses may differ from these.", "The interpolation failed our checks on a uniform k-mesh of 120 points, so these masses are from one of 324, with any finer points near the band edges.", "The remaining notes are on the crystal's structure and ground state.", "Its volume ends 7% smaller than in the measured structure from which it began. The calculation leaves out thermal and zero-point expansion."], "on_the_method": {"known_error": "We have no test on crystals of molecules or on bands as narrow as its electrons' and holes', whose masses depend strongly on the functional, and whose real carriers often hop as small polarons."}}, "run_times": {"this_property": ["r²SCAN+rVV10 single point with band energies, 9 runs (62 atoms, 20 k-points): from 10 s (bands at 62 k-points) to 52 s (bands at 787 k-points) on 16 vCPUs, summing to 4.5 min.", "BoltzTraP2, band interpolation and Boltzmann transport, 2 runs (62 atoms, 6 bands): 3 s (241 irreducible k-points) and 20 s (1,045 irreducible k-points) on 4 vCPUs (AMD EPYC).", "Together these used 74 vCPU-minutes."]}}